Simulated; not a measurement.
{"step": "Mo(N(CH3)2)* → Mo* + N(CH3)2*", "face": "Mo(110)", "about": "Part of a network of reactions for the thermal atomic layer deposition of Mo on itself. The slab was cut from the crystal at rev-vdW-DF2's lattice (a = 3.149 Å), and is 6.7 Å thick, with its lowest 50% of atoms held. In rev-vdW-DF2's tests of this slab with Cl, CO and an adatom, a finer k-mesh than the energies' moved an energy of adsorption by up to 0.03 eV (1.5%), a wider cell (where the site was the same) by 0.02 eV (0.8%), and more held layers by 0.02 eV (0.9%), where the percentages are of those energies' mean size. ", "method": "Plane-wave PAW DFT in our DFT code. rev-vdW-DF2 made the structures and vibrations, from starts that learned potentials proposed, and r²SCAN+rVV10, optB88-vdW and RPBE are single points on those structures. optB88-vdW is close kin to rev-vdW-DF2, so their agreement shows little, and RPBE has no dispersion, so it binds large fragments too weakly. A star marks what is adsorbed. Each fragment is alone in its cell on a clean face, where a film that grows is crowded and rough. Energies are electronic, with no zero-point energy unless they say so. The slab is Mo64, with its lowest 32 atoms held, in a cell of 1.12 nm² by 25 Å, with a dipole correction. Its k-mesh is 2×2 shifted for structures and 3×3 for energies, which are extrapolated from a Gaussian smearing of 0.2 eV. Each energy had a search for lower electronic states. rev-vdW-DF2's also tested for a magnet, and the other methods have spin only where it found one. Wavenumbers are with the slab held still, so by the reduced mass the stretch of a bond to one of its atoms is too low, by up to about half where that atom is much the lighter. Reactants and products are each at their lowest found, and apart, from runs that aren't among those timed here. Atoms count as bonded within 1.22 times the sum of their covalent radii plus 0.1 Å, and hollows of different stacking aren't told apart.", "search": "The learned potential PET-MAD began 18 scans and 40 guesses with the bonds half made, and refined the lowest, which it also tried at 24 other places. Another learned potential climbed from 32 copies of the lowest tops. DFT tried 2 of the lowest paths, and a lower one may exist. Moves between sites and conformers are taken to be faster than the step. One calculator jumped between all these structures, which is the likely cause of any warning on its trajectory's energy.", "known_errors": ["Against 15 barriers of small molecules on Ru, Rh, Ir and NiAl, derived from measurements (three are those of functionals that match molecular beams, one of them RPBE), the mean absolute error was 0.41 eV (46% of the mean size) in rev-vdW-DF2, 0.50 (55%) in r²SCAN+rVV10, 0.35 (39%) in optB88-vdW and 0.16 (18%) in RPBE. On average rev-vdW-DF2 put the 7 from the gas 0.56 eV (77%) too low, the 5 splittings on the surface 0.29 eV (31%) too low and the 3 recombinations 0.28 eV (22%) too high. In rev-vdW-DF2, 29 differences between them of over 0.2 eV (0.87 on average) were 58% off, and 86% had the right sign. So rev-vdW-DF2 missed our pass mark (0.2 eV and 25%, with differences under 50% off and 85% right in sign). RPBE met it. Trends between faces are barely tested. No measured case had a halogen, a precursor or a large ligand, or was on Mo or a silicide.", "In all 26 whole reactions that were checked against tabulated enthalpies (of metal halides, carbonyls and RuO₄), all four methods put the way from the gaseous precursor to the film too far uphill, by a mean 1.6 to 1.9 eV a molecule (47% to 57% of the mean size). Their spread doesn't show this error, and how it's shared among the steps is unknown.", "A random 162 steps were searched again on PET-MAD alone, about three times as hard and from another seed. In rev-vdW-DF2 its top was over 0.1 eV lower (about 14% of a typical barrier) in 24, and that much higher in 11. Only 10 of the lower ones were converged saddles that lead to the products, and those were at most 0.5 eV lower.", "As a test of the program alone, VASP made r²SCAN+rVV10 single points on the same structures for 1099 steps of smaller fragments without spin. Its barriers differed from our DFT code's by a mean 0.004 eV (0.6% of their mean size), and by at most 0.03."], "outcome": "The top is a saddle that was converged on DFT's forces, with a negative curvature along its mode. DFT relaxations from its two sides gave the structures before and after it. Those could stop at 0.05 eV/Å, so either may be a shelf and no true minimum.", "top_above_the_reactants_eV": {"rev-vdW-DF2": 0.48, "r²SCAN+rVV10": 0.46, "optB88-vdW": 0.48, "RPBE": 0.55, "range": "0.09 eV, 18% of their mean size (0.02 eV without RPBE)"}, "reaction_energy_eV": {"rev-vdW-DF2": -0.13, "r²SCAN+rVV10": -0.15, "optB88-vdW": -0.12, "RPBE": -0.07, "range": "0.08 eV, 68% of their mean size (0.03 eV without RPBE)", "signs": "agree"}, "rates": {"about": "By transition-state theory, at kT/h over the highest in free energy of the top and the two sides, with no tunnelling, diffusion or count of equivalent paths. Where two fragments meet, a constant is per site, and is to be multiplied by both coverages. The adsorbate's atoms vibrate harmonically on a rigid slab, with imaginary modes and those under 50 cm⁻¹ raised to that, which understates the entropy of what is loosely bound.", "°C": [200, 300, 400], "forward": {"rev-vdW-DF2_zero_point_change_to_the_top_eV": -0.03, "rev-vdW-DF2_prefactor_over_the_top_at_300_°C_per_s": "4.8e+12", "log10_rate_constant_per_s": {"rev-vdW-DF2": [7.9, 8.7, 9.3], "r²SCAN+rVV10": [8.1, 9.0, 9.5], "optB88-vdW": [7.9, 8.7, 9.3], "RPBE": [7.1, 8.1, 8.8], "range": [1.0, 0.9, 0.7], "range_without_RPBE": [0.2, 0.3, 0.2]}}, "backward": {"rev-vdW-DF2_zero_point_change_to_the_top_eV": -0.01, "rev-vdW-DF2_prefactor_over_the_top_at_300_°C_per_s": "3.9e+12", "log10_rate_constant_per_s": {"rev-vdW-DF2": [6.2, 7.3, 8.1], "r²SCAN+rVV10": [6.2, 7.3, 8.1], "optB88-vdW": [6.3, 7.4, 8.2], "RPBE": [6.1, 7.2, 8.0], "range": [0.2, 0.2, 0.2], "range_without_RPBE": [0.1, 0.1, 0.1]}}}, "in_rev-vdW-DF2": {"apart": {"Mo(N(CH3)2)*": "Mo to 4 Mo; N to 1 Mo", "Mo*": "Mo to 4 Mo", "N(CH3)2*": "N to 2 Mo"}, "along_the_path": {"before": {"eV_against_the_top_on_the_structures_mesh": -0.47, "parting_Mo1–N6_Å": 2.14, "bonded": "Mo to 4 Mo; N to 1 Mo"}, "top": {"eV_against_the_top_on_the_structures_mesh": 0.0, "parting_Mo1–N6_Å": 2.54, "bonded": "Mo to 4 Mo; N to 2 Mo"}, "after": {"eV_against_the_top_on_the_structures_mesh": -0.55, "parting_Mo1–N6_Å": 3.7, "bonded": "Mo to 4 Mo; N to 2 Mo"}}, "at_the_top": {"bonds_to_the_slab_Å": {"Mo1–Mo(s)": [2.41, 2.44, 2.48, 3.23], "N6–Mo(s)": [2.21, 2.65]}, "own_bonds_Å": {"Mo1–N6": 2.54, "C2–N6": 1.48, "N6–C7": 1.48}, "bader_charge_e": -0.47, "bader_charges_e": {"Mo1": 0.08, "C2": 0.3, "N6": -1.1, "C7": 0.3}, "work_function_eV": {"clean": 4.84, "with_it": 4.07}, "d_band_centre_of_the_bonded_atoms_when_clean_eV": -0.21, "largest_move_of_a_slab_atom_Å": 0.13, "wavenumbers_cm-1": "192i 65 88 119 142 167 233 242 246 267 317 469 884 993 1059 1088 1094 1165 1349 1378 1395 1408 1423 1438 2797 2849 2854 2911 2916 2937", "structure_Å": "Mo1 0.00 0.00 1.81; C2 -2.45 2.04 3.00; H3 -1.91 1.85 3.95; H4 -1.99 2.92 2.52; H5 -3.50 2.28 3.25; N6 -2.37 0.86 2.11; C7 -2.94 -0.29 2.84; H8 -4.01 -0.12 3.10; H9 -2.39 -0.47 3.79; H10 -2.86 -1.23 2.26; Mo(s) -1.46 1.05 0.10; Mo(s) -0.47 -1.55 0.03; Mo(s) 1.33 1.03 0.05; Mo(s) 2.26 -1.53 0.08; Mo(s) -4.09 1.09 0.12"}}, "run_times": ["a search for a fragment's poses with the learned potential PET-MAD (74 atoms): 136 s on 16 vCPUs (AMD EPYC).", "a search for a step's saddles with the learned potential PET-MAD (74 atoms): 308 s on 16 vCPUs (AMD EPYC).", "rev-vdW-DF2 search for a saddle and its ends in our DFT code, with the learned potential PET-MAD choosing the steps (74 atoms): 576 s on 16 vCPUs (AMD EPYC).", "rev-vdW-DF2 relaxation of a slab in our DFT code (64 atoms): 29 s on 16 vCPUs (AMD EPYC).", "rev-vdW-DF2 single point on a slab in our DFT code, with a search for lower electronic states, 3 runs (64 to 74 atoms): 20 to 324 s each on 16 vCPUs (AMD EPYC).", "r²SCAN+rVV10 single point on a slab in our DFT code, with a search for lower electronic states, 2 runs (64 to 74 atoms): 151 to 166 s each on 16 vCPUs (AMD EPYC).", "optB88-vdW single point on a slab in our DFT code, with a search for lower electronic states, 2 runs (64 to 74 atoms): 41 to 51 s each on 16 vCPUs (AMD EPYC).", "RPBE single point on a slab in our DFT code, with a search for lower electronic states, 2 runs (64 to 74 atoms): 45 to 50 s each on 16 vCPUs (AMD EPYC).", "searches for saddles and their ends with a learned potential, and not DFT (74 atoms): 17 s on one shared H100.", "rev-vdW-DF2 force constants of an adsorbate by finite differences in our DFT code, 2 runs (74 atoms): 409 to 483 s each on 16 vCPUs (AMD EPYC)."]}